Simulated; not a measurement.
{"formula": "K2CuGa3Se6", "space_group": "C2/c", "property": "relaxed structure and ground state", "method": {"name": "AM05", "program": "VASP 6.6.1", "in_general": "The crystal is relaxed with density functional theory in VASP, a plane-wave PAW code, using AM05, a GGA functional, with spin. DFT starts from a learned potential's guess (PET-MAD or PET-OMat) where that lies near the starting structure, and from the starting structure too where the guess goes far. A few collinear magnetic orders are tried wherever a moment survives, and the relaxation keeps the starting symmetry unless such an order lowers it. All this is at 0 K, for perfectly ordered crystals, without zero-point energy, spin–orbit coupling, a Hubbard U or long-range dispersion forces. VASP gives the energies, forces and stresses, and our own optimiser moves the atoms and the cell, with the stress corrected for the finite cutoff."}, "values": {"volume_Å3_per_atom": 26.42, "density_g_per_cm3": 4.32, "formation_energy_eV_per_atom": -0.791, "band_gap_eV": 1.22, "least_direct_gap_eV": 1.22, "magnetic_order": "none"}, "structure": {"cell": {"a": 11.05, "b": 11.074, "c": 20.91, "beta": 97.66}, "sites": [["K", "8f", 0.0856, 0.192, 0.0804], ["K", "8f", 0.1706, 0.4335, 0.4194], ["Cu", "8f", 0.2503, 0.313, 0.2501], ["Ga", "4e", 0, 0.0575, 0.25], ["Ga", "4e", 0, 0.5682, 0.25], ["Ga", "8f", 0.0331, 0.1873, 0.8796], ["Ga", "8f", 0.2175, 0.4371, 0.6214], ["Se", "8f", 0.0883, 0.2994, 0.5514], ["Se", "8f", 0.1015, 0.433, 0.1828], ["Se", "8f", 0.1149, 0.0575, 0.681], ["Se", "8f", 0.1354, 0.1927, 0.3173], ["Se", "8f", 0.1501, 0.3169, 0.8188], ["Se", "8f", 0.1891, 0.075, 0.9488]], "relaxed_in": "AM05", "starting_structure": "a measured one from the Crystallography Open Database", "before_relaxation": {"space_group": "C2/c", "cell": {"a": 11.031, "b": 11.05, "c": 20.808, "beta": 97.71}, "sites": [["K", "8f", 0.0847, 0.1906, 0.0797], ["K", "8f", 0.1667, 0.4371, 0.4196], ["Cu", "8f", 0.2499, 0.3129, 0.2504], ["Ga", "4e", 0, 0.0569, 0.25], ["Ga", "4e", 0, 0.5678, 0.25], ["Ga", "8f", 0.0323, 0.1871, 0.8809], ["Ga", "8f", 0.2174, 0.4381, 0.6202], ["Se", "8f", 0.0854, 0.302, 0.5499], ["Se", "8f", 0.101, 0.4343, 0.1808], ["Se", "8f", 0.1129, 0.0582, 0.6795], ["Se", "8f", 0.1355, 0.1903, 0.3184], ["Se", "8f", 0.1479, 0.3168, 0.8204], ["Se", "8f", 0.1862, 0.0725, 0.9505]]}}, "measured": ["Measured at an unlisted temperature: a = 11.031 Å, b = 11.050 Å, c = 20.808 Å and β = 97.71° (Ma et al., Inorganic Chemistry, 2003; COD 4313156). The relaxed volume is 0.9% larger. In the measured cell, the relaxed fractional coordinates put every atom within 0.06 Å of its measured place."], "notes_on_the_results": {"notes": ["Relaxed K₂CuGa₃Se₆: space group C2/c, 48 atoms in the primitive cell, 26.42 Å³ per atom, 4.32 g/cm³", "Neighbours: K1 and K2 have 7 Se at 3.36 to 3.70 Å [1 more Se at 4.22 Å]. Cu has 4 Se (2 at 2.40 and 2 at 2.42 Å) [CuSe₄ tetrahedron, angles 106 to 115°]. Ga1, Ga2, Ga3 and Ga4 have 4 Se at 2.41 to 2.44 Å [GaSe₄ tetrahedron, angles 103 to 117°]. Se1 and Se6 have 2 Ga at 2.44 Å (107° apart) and 3 K at 3.36 to 3.70 Å. Se2, Se3, Se4 and Se5 have 2 Ga at 2.41 to 2.43 Å, 1 Cu at 2.40 to 2.42 Å and 2 K at 3.37 to 3.46 Å. The shortest Ga–Ga distance is 3.81 Å, Cu–Ga 3.84 Å, K–K 3.90 Å and K–Cu 3.99 Å.", "Formation energy: −0.791 eV per atom, from bcc K (space group Im-3m), fcc Cu (space group Fm-3m), α-Ga (space group Cmce) and trigonal Se (space group P3_121).", "Magnetism: no moments survive from a start with parallel spins.", "Band gap (AM05): 1.22 eV, direct, at Γ."]}, "run_times": {"this_calculation": ["The learned potential PET-MAD, first guess at the structure, which DFT may not use (48 atoms): 14 s on 4 vCPUs (AMD EPYC).", "VASP, AM05 single point, 2 runs (48 atoms): 6.9 min (9 k-points, spin-polarised, light settings) and 8.8 min (18 k-points) on 32 vCPUs.", "The learned potential PET-OMat, finite-difference Hessian to precondition DFT's relaxation (48 atoms): 13 s on 4 vCPUs (AMD EPYC).", "VASP, AM05 relaxation (48 atoms, 9 k-points, 3 steps): 11 min on 32 vCPUs (AMD EPYC).", "VASP, AM05 single point with band energies (48 atoms, 9 k-points, bands at 45 k-points): 18 min on 32 vCPUs (AMD EPYC).", "Together these used 24 vCPU-hours."]}}